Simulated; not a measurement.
{"formula": "ZrBe2", "space_group": "P6/mmm", "property": "dilute substitutional solute", "of": {"solute": "Si"}, "method": {"name": "r²SCAN supercell, relaxed in a fixed cell and corrected for its strain", "program": "dft", "known_error": "In pure non-magnetic metals, plain r²SCAN missed 22 measured heats of solution by 0.13 eV on average and up to 0.5, 32 changes of volume by 0.6 Å³ and up to 3.8, with transition metals' the worst, and 18 bindings with a vacancy by 0.07 eV and up to 0.2, and all three heats at saturation were 0.3 to 0.7 eV too high; no compound was checked."}, "notes": ["One atom of Si took the place of one of Be or Zr in a supercell of 48 atoms that repeats every 9.3 Å, and the atoms were relaxed in the fixed cell. Each of two unlike sites was calculated.", "Only the kinds of vacancy beside the solute were calculated, and the host's commonest may be another."], "caution": "The crystal's structure or ground state is in some doubt; see the notes after the results.", "structure": {"cell": {"a": 3.816, "c": 3.247}, "sites": [["Zr", "1a", 0, 0, 0], ["Be", "2d", "1/3", "2/3", 0.5]], "relaxed_in": "r²SCAN", "starting_structure": "a calculated one from the Materials Project"}, "values": {"replaces": "Be", "heat_of_solution_from_its_element_eV": -2.39, "chemical_potential_of_the_replaced_atom_for_that_heat_from_its_element_eV": -0.31, "heat_of_solution_at_saturation_eV": 0.09, "change_of_volume_Å3_per_solute_atom": 2.2, "strongest_binding_with_a_neighbouring_vacancy_eV": -0.07, "that_vacancy_is_of": "Be"}, "ground_state": {"method": "r²SCAN", "program": "dft", "energy_above_hull_meV_per_atom": 23, "magnetic_order": "none"}, "notes_on_the_results": {"notes": ["Its heat of solution on Be is −2.39 eV, counted from Si (space group Fd-3m), so dissolving it gives off heat. By these energies the host lies above a mixture of other phases, and so can't grow in equilibrium. The conditions that those would set stand in for its growth, with a chemical potential, counted from the element at 0 K, of −0.31 eV for Be. The heat would be 2.14 eV on Zr. At saturation the heat on Be is 0.09 eV, with chemical potentials, counted from the elements at 0 K, of −2.48 eV for Si and −0.31 eV for Be, in equilibrium with elemental Zr, solid ZrBe₅ from the Materials Project and solid Zr₂Si from the Materials Project. The higher the heat at saturation, the less dissolves. The host lies 23 meV per atom above its competing phases of other formulas, and is taken as level with them for the chemical potentials, which is a convention: setting them by the host and some of those phases could move a heat by many times that much.", "With the Si on Be, relaxing moves the nearest atoms: 3 Be by 0.03 Å outwards. The Si stays on the site, and as nearest neighbours has 3 Be at 2.23 Å. By the cell's stress and the host's bulk modulus, each atom of Si would swell the crystal by 2.2 Å³, or 16% of a mean atom's volume. This state has no moments, and no run started with one on the solute.", "Its binding energy with a vacancy of Be at 2.20 Å is −0.07 eV, so they repel. There the Si, which is on Be, moves 0.01 Å away from the empty site. That is counted from the solute and the vacancy in cells of their own, with every cell corrected for its strain.", "With the Si on Zr, a check fails. The crystal itself has a lower form, into which the defect lets it relax. With the atom put back, the supercell of 48 atoms relaxes to 5 meV per atom under the crystal, or 0.24 eV in all. There Be has moved furthest, by 0.11 Å, and to within 0.1 Å the space group is P6_3/mmc. In a metal, so small a gain may come from the sampling of k-points. That bears only on a much dearer site's figure.", "No site between the atoms was calculated. Each cell was relaxed again after the Si, or a lone vacancy's neighbour, had been pushed 0.3 Å off its place, so that no symmetry could hold it. That lowered the cell's energy by 0.28 eV for the lone Si on Zr, and the results above are for that form. That relaxation also gained 0.07 eV for the lone Si on Be and 0.08 eV for the lone vacancy of Be, but a later run or check failed there, so the results above leave that out. The heats and the binding may then be too high. A lower form may still have been missed. Zero-point motion and the entropy of vibrations are left out.", "The remaining notes are on the crystal's structure and ground state.", "Learned potentials relaxed some other structures of this formula and put them higher, and DFT didn't calculate them, so one may still be lower."]}, "run_times": {"this_property": ["Choice of a supercell: 2 s on 16 vCPUs (AMD EPYC).", "r²SCAN single point, 20 runs: from 12 s (3 atoms, 3,920 k-points) to 6.0 min (48 atoms, 245 k-points, spin-polarised) on 16 vCPUs (Intel Xeon), summing to 33 min.", "r²SCAN relaxation in a fixed cell, 16 runs (3×3×3 k-mesh): from 12 s (48 atoms, 5 steps) to 2.4 min (48 atoms, 17 steps) on 16 vCPUs (Intel Xeon), summing to 13 min.", "Together these used 12 vCPU-hours.", "Its runs, timed or not, include those on the perfect crystal, but not any shared ones behind its elements' energies and its competing phases."]}}